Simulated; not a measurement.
{"formula": "SrAs", "space_group": "P-6m2", "property": "band gap", "method": {"name": "HSE06, without phonons or spin–orbit coupling, but for the values that name the coupling", "program": "dft", "known_error": "In our tests on 27 semiconductors to which it gave under 1 eV, HSE06 missed the measured gap by 0.2 eV on average."}, "notes": ["In our tests on 16 gaps under 4 eV, HSE06 with the coupling was 0.2 eV narrower than measured on average, and it can be 1 eV narrower in an ionic crystal."], "values": {"band_gap_eV": 0.51, "gap_type": "indirect", "valence_top_at": "Γ", "conduction_bottom_at": "A", "least_direct_gap_eV": 1.4, "least_direct_gap_at": "A", "band_gap_with_spin_orbit_eV": 0.43}, "structure": {"cell": {"a": 4.836, "c": 6.056}, "sites": [["Sr", "1a", 0, 0, 0], ["Sr", "1d", "1/3", "2/3", 0.5], ["As", "2i", "2/3", "1/3", 0.2167]], "relaxed_in": "r²SCAN+rVV10", "starting_structure": "a calculated one from the Alexandria database"}, "ground_state": {"method": "r²SCAN+rVV10", "program": "dft", "energy_above_hull_meV_per_atom": 31, "band_gap_eV": 0.19, "magnetic_order": "none"}, "notes_on_the_results": {"notes": ["The gap with spin–orbit coupling is HSE06's, less the 0.08 eV that the coupling takes from the gap in r²SCAN on this structure.", "The remaining notes are on the crystal's structure and ground state.", "The crystal lies 31 meV per atom above another structure of this formula, one from the Materials Project in space group P-62m."]}, "run_times": {"this_property": ["HSE06 single point with band energies (4 atoms, 180 k-points, bands at 1 k-point): 12 s on 16 vCPUs (AMD EPYC).", "r²SCAN single point, 2 runs (4 atoms): 5 s (100 k-points) and 7 s (384 k-points) on 4 vCPUs (AMD EPYC).", "r²SCAN single point with band energies, 3 runs (4 atoms, 245 k-points): from 6 s (bands at 12 k-points) to 11 s (bands at 104 k-points) on 4 vCPUs (AMD EPYC), summing to 23 s.", "r²SCAN+SOC single point with band energies (4 atoms, 180 k-points, with a search for the band edges over many further k-points): 10 s on 16 vCPUs (AMD EPYC).", "Together these used 8.2 vCPU-minutes.", "Of these, the runs added for a study of the band edges with spin–orbit coupling (methods run: r²SCAN, r²SCAN+SOC) used 5.0 vCPU-minutes.", "A calculation may also rest on runs that weren't added for it."]}}